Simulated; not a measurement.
{"formula": "Hf6RuZn5", "space_group": "Cmmm", "property": "orbital make-up of the electronic states", "method": {"name": "r²SCAN, with Löwdin's projections of the states", "program": "our DFT code", "known_error": "In our tests on 61 crystals, our DFT code and VASP agreed within 0.05 eV on a centre and 1 point on a share nine times in ten, but another choice of orbitals often changes a share by 10 to 60% of itself, and typically moves a centre by 0.1 eV, or by 0.3 for an early metal's d and 0.7 for a metal's p."}, "notes": ["Our DFT code projects the states on free atoms' orbitals, made orthogonal by Löwdin's method, and our own script averages over energy, so counts and shares are approximate.", "A shell's centre is the mean energy of the middle 80% of its filled states, over all its element's atoms, and its marks are the means around their 10% and 90% points. Its count includes its share of the bonds, so a formally empty shell has one too.", "In our tests against measurement (in arXiv:1505.05245 and arXiv:2007.11150), r²SCAN put the d states of Zn and Cd 1.6 to 3.2 eV too high.", "Energies are from the Fermi level, and states are counted down to −12 eV, or −17 for Hf 5d and Zn 3d. A shell may have gaps between its marks, so its centre is a mean and needn't be a level. Weight in a distant band can pull a mark far out, and the centre too.", "Densities of states are of both spins, and are converged to about 5%, except beside narrow peaks and in dips. Those at the Fermi level are averaged over about 0.1 eV, so beside a steep edge they take in its tail.", "The rest of the states lies in shells that aren't named, such as most elements' outer s, or in no orbital, as between the atoms. Most metals' empty p shells aren't projected on, so their neighbours' counts and shares take in part of that weight.", "These states are calculated without spin–orbit coupling, which would split Hf 5d."], "values": {"filled_shells": {"Hf 5d": {"electrons_per_atom": 3.4, "centre_eV": -2.31, "lower_mark_eV": -5.7, "upper_mark_eV": -0.5}, "Ru 4d": {"electrons_per_atom": 7.3, "centre_eV": -3.0, "lower_mark_eV": -4.1, "upper_mark_eV": -1.9}, "Zn 3d": {"electrons_per_atom": 9.9, "centre_eV": -7.63, "lower_mark_eV": -7.8, "upper_mark_eV": -7.4}}, "states_at_the_fermi_level_per_eV_per_atom": 0.19, "mean_states_per_eV_per_atom_in_ranges_from_the_fermi_level": {"−1.5 to 0 eV": 0.57, "−0.3 to 0 eV": 0.23, "0 to 0.3 eV": 0.28, "0 to 1.5 eV": 0.77}, "shares_at_the_fermi_level_percent": {"Hf 5d": 76, "Ru 4d": 11, "Zn 3d": 1, "the rest": 12}, "states_at_the_fermi_level_per_eV_per_atom_of_its_element": {"Hf 5d": 0.29, "Ru 4d": 0.26, "Zn 3d": 0.005}}, "structure": {"cell": {"a": 4.624, "b": 13.861, "c": 6.562}, "sites": [["Hf", "4k", 0, 0, 0.2492], ["Hf", "8n", 0, 0.3353, 0.2474], ["Ru", "2b", 0.5, 0, 0], ["Zn", "2c", 0.5, 0, 0.5], ["Zn", "4i", 0, 0.1664, 0], ["Zn", "4j", 0, 0.1703, 0.5]], "relaxed_in": "r²SCAN", "starting_structure": "a calculated one from the Alexandria database"}, "ground_state": {"method": "r²SCAN", "program": "our DFT code", "energy_above_hull_meV_per_atom": 27, "magnetic_order": "none"}, "notes_on_the_results": {"notes": ["Within 1.5 eV of the Fermi level the density of states, per eV and atom and averaged over about 0.1 eV, is highest (1.17) at +0.80 eV. Within 1.5 eV of the Fermi level it is lowest (0.17) at −0.05 eV."]}, "run_times": {"this_property": ["Our DFT code, r²SCAN single point with density of states (12 atoms, 384 k-points, 2,250-point k-mesh for the density of states): 1.9 min on 16 vCPUs (Intel Xeon)."]}}